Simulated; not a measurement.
{"formula": "CaPdSi", "space_group": "Imm2", "property": "relaxed structure and formation energy", "method": {"name": "r²SCAN", "program": "dft", "known_error": "On alloys and other crystals with few anions or none in our tests, it missed measured formation enthalpies by 0.05 eV per atom and volumes by 1.5% on average. Its competing phases and elements may have used any of our builds. Put on one zero, their energies agreed within 0.13 meV per atom in nine of ten, but about one magnetic run in fifty ended in another state."}, "notes": ["A learned potential took the relaxation's first steps, and DFT finished it. No distortion of lower symmetry was looked for, except any that an order of spins or orbitals brings, so the crystal may be unstable against one.", "The hull is built from a list of measured and predicted phases of these elements, in the same method. Most of those were relaxed by a learned potential and then loosely by DFT, which in a few left the potential's cell as it was.", "In our tests the cohesive energies of 22 transition metals missed by 0.4 eV per atom on average, and a compound carries its elements' errors in proportion.", "The states at the Fermi level are averaged over about 0.1 eV.", "A label such as Ca1 counts that element's sites, in the structure's order.", "The formation energy is relative to fcc Ca, fcc Pd (ferromagnetic in r²SCAN, unlike the real metal; the moments lower that metal by about 10 meV per Pd atom) and diamond Si."], "structure": {"cell": {"a": 4.323, "b": 7.164, "c": 7.36}, "sites": [["Ca", "2a", 0, 0, 0], ["Ca", "2b", 0, 0.5, 0.1073], ["Pd", "4d", 0, 0.2054, 0.3932], ["Si", "4d", 0, 0.3239, 0.7207]], "relaxed_in": "r²SCAN", "before_relaxation": {"source": "a calculated one from the Open Quantum Materials Database", "space_group": "Imm2", "cell": {"a": 4.341, "b": 7.168, "c": 7.384}, "sites": [["Ca", "2a", 0, 0, 0], ["Ca", "2b", 0, 0.5, 0.106], ["Pd", "4d", 0, 0.2063, 0.3928], ["Si", "4d", 0, 0.3234, 0.72]]}}, "values": {"formation_energy_eV_per_atom": -0.803, "energy_above_hull_meV_per_atom": 24, "cohesive_energy_eV_per_atom": 4.42, "band_gap_eV": 0.0, "states_at_fermi_level_per_eV_per_atom": 0.38, "unenhanced_sommerfeld_coefficient_mJ_per_K2_per_mol_of_atoms": 0.91, "density_g_per_cm3": 5.09, "volume_Å3_per_atom": 19.0, "magnetic_order": "none", "dimensions_of_bonding": 3, "is_polar": true, "nearest_neighbours_Å": {"Pd–Si": 2.52, "Ca–Pd": 2.98, "Ca–Si": 2.98}, "neighbours": {"Ca1": "6 Si (4 at 2.98 and 2 at 3.10 Å), 6 Pd (4 at 3.12 and 2 at 3.25 Å) and 4 Ca (2 at 3.61 and 2 at 3.67 Å)", "Ca2": "6 Pd (2 at 2.98 and 4 at 3.05 Å), 6 Si (2 at 3.11 and 4 at 3.28 Å) and 4 Ca (2 at 3.61 and 2 at 3.67 Å)", "Pd": "3 Si (2 at 2.52 and 1 at 2.56 Å), 1 Pd at 2.94 Å and 6 Ca at 2.98 to 3.25 Å", "Si": "3 Pd (2 at 2.52 and 1 at 2.56 Å), 1 Si at 2.52 Å and 6 Ca at 2.98 to 3.28 Å"}, "lowest_mixture_of_other_formulas": [{"formula": "Ca4Pd4Si3", "space_group": "C2/c", "share_of_atoms": 0.489, "formation_energy_eV_per_atom": -0.845, "structure_is_from": "the Materials Project"}, {"formula": "Ca5Pd6Si6", "space_group": "Im-3m", "share_of_atoms": 0.378, "formation_energy_eV_per_atom": -0.836, "structure_is_by_analogy": true}, {"formula": "Ca2PdSi3", "space_group": "P6/mmm", "share_of_atoms": 0.133, "formation_energy_eV_per_atom": -0.733, "structure_is_by_analogy": true}], "energy_above_that_mixture_meV_per_atom": 24}, "notes_on_the_results": {"notes": ["Another structure of this formula, one from the Materials Project in space group P2_1/c, lies 16 meV per atom below the crystal. That structure has a formation energy of −0.820 eV per atom and 19.6 Å³ per atom, and is listed with 12 atoms in its primitive cell. On its own mesh of k-points, that structure's gap is zero in r²SCAN. The Materials Project or the COD lists a sample in that space group.", "No lower state came from starting with parallel spins."]}, "run_times": {"relaxation_and_ground_state": ["The learned potential PET-MAD, first guess at the structure, which DFT may not use (6 atoms): 11 s on 4 vCPUs (AMD EPYC).", "r²SCAN single point, 5 runs (6 atoms): from 8 s (96 k-points, spin-polarised) to 22 s (768 k-points) on 4 vCPUs (AMD EPYC), summing to 68 s.", "r²SCAN relaxation (6 atoms, 320 k-points, 5 steps): 18 s on 4 vCPUs (AMD EPYC).", "r²SCAN single point with band energies (6 atoms, 384 k-points, bands at 317 k-points): 9 s on 16 vCPUs (AMD EPYC).", "Together these used 8.9 vCPU-minutes."]}}